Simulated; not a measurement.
{"formula": "RbMgCd3Sb3", "space_group": "Pmm2", "property": "orbital make-up of the electronic states", "method": {"name": "r²SCAN+rVV10, with Löwdin's projections of the states", "program": "our DFT code", "known_error": "In our tests on 61 crystals, our DFT code and VASP agreed within 0.05 eV on a centre and 1 point on a share nine times in ten, but another choice of orbitals often changes a share by 10 to 60% of itself, and typically moves a centre by 0.1 eV, or by 0.3 for an early metal's d and 0.7 for a metal's p."}, "notes": ["Our DFT code projects the states on free atoms' orbitals, made orthogonal by Löwdin's method, and our own script averages over energy, so counts and shares are approximate.", "A shell's centre is the mean energy of the middle 80% of its filled states, over all its element's atoms, and its marks are the means around their 10% and 90% points. Its count includes its share of the bonds, so a formally empty shell has one too.", "In our tests against measurement (in arXiv:1505.05245 and arXiv:2007.11150), r²SCAN put the d states of Zn and Cd 1.6 to 3.2 eV too high.", "Energies are from the valence-band top, and states are counted down to −17 eV. A shell may have gaps between its marks, so its centre is a mean and needn't be a level. Weight in a distant band can pull a mark far out, and the centre too.", "The shares of the highest filled and the lowest empty state are means over any states that are degenerate with them. Those within 0.3 eV can differ, since a flatter band nearby can outweigh that state.", "These states are calculated without spin–orbit coupling, which would split Rb 4p and Sb 5p, and could mix or swap the make-up of the band edges.", "The remaining notes are on the crystal's structure and ground state.", "The ground state's two gaps alone don't show whether spin–orbit coupling has inverted the bands.", "With spin–orbit coupling a gap in r²SCAN+rVV10 is usually too narrow, unless the bands are inverted, so it needn't be nearer the real one than the gap without."], "caution": "Some of these results are doubtful; see the notes after them.", "values": {"filled_shells": {"Rb 4p": {"electrons_per_atom": 6.0, "centre_eV": -12.05, "lower_mark_eV": -12.1, "upper_mark_eV": -12.0}, "Cd 4d": {"electrons_per_atom": 10.0, "centre_eV": -9.16, "lower_mark_eV": -9.7, "upper_mark_eV": -8.7}, "Sb 5s": {"electrons_per_atom": 1.8, "centre_eV": -9.11, "lower_mark_eV": -10.5, "upper_mark_eV": -5.2}, "Sb 5p": {"electrons_per_atom": 4.6, "centre_eV": -2.24, "lower_mark_eV": -4.9, "upper_mark_eV": -0.7}}, "shares_within_0.3_eV_of_the_valence_band_top_percent": {"Sb 5p": 93, "Cd 4d": 3, "the rest": 4}, "shares_within_0.3_eV_of_the_conduction_band_bottom_percent": {"Sb 5p": 7, "Cd 4d": 1, "the rest": 92}, "shares_of_the_highest_filled_state_percent": {"Sb 5p": 89, "Cd 4d": 2, "Sb 5s": 1, "the rest": 7}, "shares_of_the_lowest_empty_state_percent": {"Sb 5p": 4, "Cd 4d": 1, "Sb 5s": 1, "the rest": 95}}, "structure": {"cell": {"a": 4.67, "b": 4.684, "c": 11.249}, "sites": [["Rb", "1a", 0, 0, 0], ["Mg", "1c", 0.5, 0, 0.3329], ["Cd", "1b", 0, 0.5, 0.3318], ["Cd", "1b", 0, 0.5, 0.6656], ["Cd", "1c", 0.5, 0, 0.6641], ["Sb", "1a", 0, 0, 0.4951], ["Sb", "1d", 0.5, 0.5, 0.1881], ["Sb", "1d", 0.5, 0.5, 0.8125]], "relaxed_in": "r²SCAN+rVV10", "starting_structure": "a calculated one from the Open Quantum Materials Database"}, "ground_state": {"method": "r²SCAN+rVV10", "program": "our DFT code", "energy_above_hull_meV_per_atom": 5, "magnetic_order": "none"}, "notes_on_the_results": {"notes": ["The highest energy at which Rb 4p holds most of the states is −11.94 eV, and the next band begins 1.20 eV above that.", "The rest of the states lies in shells that aren't named, such as most elements' outer s, or in no orbital, as between the atoms. At the conduction-band bottom it is so large that the named shells are a poor description. Most metals' empty p shells aren't projected on, so their neighbours' counts and shares take in part of that weight.", "The remaining notes are on the crystal's structure and ground state.", "In r²SCAN+rVV10, a gap as narrow as this crystal's is often half the real one, or less."]}, "run_times": {"this_property": ["Our DFT code, r²SCAN+rVV10 single point with density of states (8 atoms, 108 k-points, 720-point k-mesh for the density of states): 37 s on 16 vCPUs (AMD EPYC)."]}}